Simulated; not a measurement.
{"formula": "MgNi2PdN", "space_group": "P4/mmm", "property": "Bader charges", "method": {"name": "r²SCAN, with Bader's analysis of the density", "program": "our DFT code", "known_error": "In our tests on over 100 crystals, our DFT code's and VASP's mean charges of an element differed by 0.01 e in the median, and by about 0.3 e at most, in perchlorates, where our DFT code's match a calculation with all the electrons."}, "notes": ["A Bader charge is not an oxidation state: in a salt it's usually smaller, and in an alloy it also counts how the atoms share the space.", "Our own script averages the atoms' charges, and gives any maximum of the density on a bond between two like atoms of a non-metal or metalloid to those atoms.", "Electrons between the atoms, as in an electride, count as an atom's unless the density has a maximum there."], "values": {"mean_charges_e": {"Mg": 1.66, "Ni": 0.37, "Pd": -0.91, "N": -1.48}, "mean_basin_volumes_Å3": {"Mg": 4.9, "Ni": 11.2, "Pd": 20.9, "N": 9.9}}, "structure": {"cell": {"a": 3.722, "c": 4.198}, "sites": [["Mg", "1a", 0, 0, 0], ["Ni", "2e", 0, 0.5, 0.5], ["Pd", "1c", 0.5, 0.5, 0], ["N", "1b", 0, 0, 0.5]], "relaxed_in": "r²SCAN", "starting_structure": "a calculated one from the Alexandria database"}, "ground_state": {"method": "r²SCAN", "program": "our DFT code", "energy_above_hull_meV_per_atom": 66, "magnetic_order": "none"}, "run_times": {"this_property": ["Our DFT code, r²SCAN single point with Bader charges (5 atoms, 1,452 k-points): 12 s on 4 vCPUs (AMD EPYC)."]}}